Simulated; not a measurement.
{"formula": "Tl4CrI6", "space_group": "P4/mnc", "property": "a calculation that gave no result", "of": {"calculation": "magnetocrystalline anisotropy", "settings": {"functional": "r2SCAN", "self-consistent": false}}, "method": {"name": "magnetocrystalline anisotropy, for the crystal as relaxed in r²SCAN+U+rVV10 (U = 1 eV on Cr)", "program": "dft"}, "notes": ["The remaining notes are on the crystal's structure and ground state.", "A measured crystal that otherwise matches it is reported with a distortion to a lower symmetry, which the calculated one lacks.", "In our tests on five chlorides and bromides, the gap in r²SCAN with a U was up to 1.5 eV too narrow.", "r²SCAN+U+rVV10 can choose the wrong magnetic order, or give one to a crystal that really has none."], "caution": "The crystal's structure or ground state is in some doubt; see the notes after the results.", "structure": {"cell": {"a": 9.053, "c": 9.65}, "sites": [["Tl", "8g", 0.1427, 0.6427, 0.25], ["Cr", "2a", 0, 0, 0], ["I", "4e", 0, 0, 0.2839], ["I", "8h", 0.142, 0.3033, 0]], "relaxed_in": "r²SCAN+U+rVV10 (U = 1 eV on Cr)", "starting_structure": "a calculated one from the Materials Project"}, "ground_state": {"method": "r²SCAN+U+rVV10", "program": "dft", "energy_above_hull_meV_per_atom": 0, "magnetic_order": "ferromagnetic", "kind_of_order_is_decided_in_this_method": false}, "notes_on_the_results": {"notes": ["The anisotropy is not settled, since the spins' response to spin–orbit coupling comes out unstable in second variation. Self-consistent runs, which don't need that response, weren't made. An unstable response may be the method's fault, or the calculated collinear order may be no minimum.", "The remaining notes are on the crystal's structure and ground state.", "The magnetic order is undecided, since the lowest states are too close to rank with confidence. The spins lie 8.0 Å or more apart and hardly couple, so they would be paramagnetic at all but the lowest temperatures.", "The gap depends on the order: in r²SCAN+U+rVV10 and on the same k-points, another state, with opposed spins and no net moment, has a gap that is 0.09 eV wider.", "The ground state's band edges weren't searched for again with spin–orbit coupling, so its gap with that may be too wide."]}, "run_times": {"this_calculation": ["r²SCAN single point with force-theorem magnetic anisotropy, stopped by an error, 3 runs (22 atoms, 3×3×3 k-mesh, spin-polarised): 83 s to 3.0 min each on 16 vCPUs, summing to 7.4 min.", "r²SCAN single point (22 atoms, 3×3×3 k-mesh, spin-polarised): 3.4 min on 4 vCPUs (Intel Xeon).", "pymatgen, Ewald sums of magnetic dipoles: 1 s on 4 vCPUs (Intel Xeon).", "Together these used 2.2 vCPU-hours."]}}